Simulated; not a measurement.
{"formula": "K2Y2UTe6", "space_group": "C2/m", "property": "electric field gradients and quadrupole couplings", "method": {"name": "r²SCAN+rVV10", "program": "dft", "known_error": "In our tests on 74 crystals, none a known magnet or with a U, 83 quadrupole couplings lay typically 10% from the measured ones, but small ones can be far off, and in four salts with nearly degenerate d orbitals Fe's Mössbauer splittings were mostly 1.6 to 3 times too large."}, "notes": ["The gradients are for atoms at rest. Vzz is the tensor's principal value of largest size. A coupling is the size of eQVzz/h, for the isotope's tabulated quadrupole moment Q (Stone, IAEA, INDC(NDS)-0833, 2021). A site's number counts its element's sites in the structure's order.", "Spin–orbit coupling is left out, which can move the gradients at and beside U and Te. In our tests it moved some heavy elements' by next to nothing, and Bi's in Bi₂Se₃ by over half.", "The remaining notes are on the crystal's structure and ground state.", "A partly filled 5f shell has several states in r²SCAN, and a calculation can end in one that is up to 0.1 eV per atom above the lowest, with another gap and another ranking of the magnetic orders.", "The ground state's moments on uranium are the spins alone, without the orbital moments that spin–orbit coupling brings. The real moments on uranium, and their order, may be quite different, or they may vanish.", "Spin–orbit coupling, which is left out, splits the 5f bands of uranium, and may change the band gap markedly.", "With moments on an open 5f shell, the gap in r²SCAN+rVV10 was typically one to two thirds of HSE06's in our tests, both without spin–orbit coupling, which may narrow them.", "r²SCAN+rVV10 can choose the wrong magnetic order, or give one to a crystal that really has none."], "caution": "Some of these results are doubtful; see the notes after them.", "structure": {"cell": {"a": 7.638, "b": 13.274, "c": 8.605, "beta": 107.45}, "sites": [["K", "4g", 0, 0.1668, 0], ["Y", "4h", 0, 0.3323, 0.5], ["U", "2c", 0, 0, 0.5], ["Te", "4i", 0.2632, 0, 0.29], ["Te", "8j", 0.2382, 0.1649, 0.7117]], "relaxed_in": "r²SCAN+rVV10", "starting_structure": "a calculated one from the Alexandria database"}, "values": {"sites": {"K": {"Vzz_1e21_V_per_m2": -0.81, "asymmetry": 0.06, "Vzz_axis": "at 46° to its shortest bond (to Te)", "isotope": "39K", "quadrupole_coupling_size_MHz": 1.19, "highest_NQR_line_MHz": 0.594}, "Y": {"Vzz_1e21_V_per_m2": 0.21, "asymmetry": 0.33}, "U": {"Vzz_1e21_V_per_m2": null}, "Te1": {"Vzz_1e21_V_per_m2": -2.28, "asymmetry": 0.77}, "Te2": {"Vzz_1e21_V_per_m2": -2.46, "asymmetry": 0.89}}}, "ground_state": {"method": "r²SCAN+rVV10", "program": "dft", "energy_above_hull_meV_per_atom": null, "magnetic_order": "antiferromagnetic"}, "notes_on_the_results": {"notes": ["In 10²¹ V/m², Vzz comes out as +6.12 (asymmetry 0.21) at U. That isn't given as a value, since the f shell may be partly filled, and this calculation can't be relied on for which of its orbitals are filled.", "The gradients are those of the magnetic state, whose order, uneven filling of the orbitals or slight distortion can give a site a gradient or an asymmetry that the structure's symmetry forbids. Where it makes a site's atoms differ, the largest is given. Vzz runs from −2.46 to −2.35 at Te2. An NQR line leaves out the hyperfine field of that order, which would split it.", "Where the asymmetry is near 1, Vzz's sign and axis say little.", "The remaining notes are on the crystal's structure and ground state.", "The spins lie 7.6 Å or more apart and hardly couple, so they would be paramagnetic at all but the lowest temperatures.", "An order of the f orbitals strains the crystal by up to 0.4%, which is averaged out in the structure that is given.", "The f electrons can settle in several states here, and a plain start needn't reach the lowest. So after a first relaxation and search of the magnetic orders, the DFT code searched for it, on coarse settings and with no symmetry imposed. The r²SCAN+rVV10 structure and order were then found again, starting from that search's orbitals, which may have less symmetry than the structure that is given. A lower state may still exist, as in a larger cell. The crystal isn't compared with competing phases, since their orbitals weren't searched in that way. The ground state wasn't run with spin–orbit coupling, since such a run can't be started from chosen orbitals here."]}, "run_times": {"this_property": ["r²SCAN+rVV10 single point with electric field gradients (22 atoms, 60 k-points, spin-polarised): 10 min on 16 vCPUs (Intel Xeon)."]}}